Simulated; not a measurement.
{"formula": "AcCCl", "space_group": "C2/m", "property": "relaxed structure and formation energy", "method": {"name": "r²SCAN+rVV10", "program": "dft", "known_error": "On layered crystals in our tests, it missed measured formation enthalpies by 0.08 eV per atom and volumes by 1.9% on average."}, "notes": ["The values with spin–orbit coupling rest on a further run, with no atom moved. All the others leave it out.", "The hull is built from a list of measured and predicted phases of these elements, in the same method. Most of those were relaxed by a learned potential and then loosely by DFT, which in a few left the potential's cell as it was.", "The states at the Fermi level are averaged over about 0.1 eV.", "The formation energy is relative to fcc Ac, graphite and Cl₂ molecules.", "Our list of phases has no other structure of this formula, so none was compared.", "Actinium has no stable isotope, so this crystal is radioactive."], "values": {"formation_energy_eV_per_atom": -1.482, "energy_above_hull_meV_per_atom": 20, "cohesive_energy_eV_per_atom": 5.77, "band_gap_eV": 0.0, "states_at_fermi_level_per_eV_per_atom": 0.36, "unenhanced_sommerfeld_coefficient_mJ_per_K2_per_mol_of_atoms": 0.85, "density_g_per_cm3": 6.12, "volume_Å3_per_atom": 24.84, "magnetic_order": "none", "formation_energy_with_spin_orbit_eV_per_atom": -1.474, "band_gap_with_spin_orbit_eV": 0.0, "states_at_fermi_level_with_spin_orbit_per_eV_per_atom": 0.36, "dimensions_of_bonding": 2, "is_polar": false, "nearest_neighbours_Å": {"C–C": 1.33, "Ac–C": 2.6, "Ac–Cl": 2.99}, "neighbours": {"Ac": "5 C (1 at 2.60, 2 at 2.90 and 2 at 2.91 Å) and 3 Cl (2 at 2.99 and 1 at 3.13 Å)", "C": "1 C at 1.33 Å and 5 Ac (1 at 2.60, 2 at 2.90 and 2 at 2.91 Å)", "Cl": "3 Ac (2 at 2.99 and 1 at 3.13 Å)"}, "shortest_distances_of_other_pairs_Å": {"Ac–Ac": 3.78}, "lowest_mixture_of_other_formulas": [{"formula": "Ac5C2Cl9", "space_group": "P-1", "share_of_atoms": 0.485, "formation_energy_eV_per_atom": -2.329, "structure_is_by_analogy": true}, {"formula": "AcC2", "space_group": "Immm", "share_of_atoms": 0.273, "formation_energy_eV_per_atom": -0.276, "structure_is_from": "our own calculations"}, {"formula": "Ac3C3Cl2", "space_group": "P2_1/c", "share_of_atoms": 0.242, "formation_energy_eV_per_atom": -1.229, "structure_is_by_analogy": true}], "energy_above_that_mixture_meV_per_atom": 20}, "structure": {"cell": {"a": 7.681, "b": 4.202, "c": 9.267, "beta": 94.77}, "sites": [["Ac", "4i", 0.1475, 0, 0.1739], ["C", "4i", 0.4301, 0, 0.0373], ["Cl", "4i", 0.1727, 0, 0.6381]], "relaxed_in": "r²SCAN+rVV10", "before_relaxation": {"source": "a guess, made by putting other elements into another crystal's structure, and relaxing or resizing it with learned potentials", "space_group": "C2/m", "cell": {"a": 7.645, "b": 4.198, "c": 10.282, "beta": 95.39}, "sites": [["Ac", "4i", 0.1485, 0, 0.1558], ["C", "4i", 0.4342, 0, 0.0373], ["Cl", "4i", 0.1701, 0, 0.6727]]}}, "notes_on_the_results": {"notes": ["DFT reaches this structure both by itself and after a learned potential has taken the relaxation's first steps. No distortion of lower symmetry was looked for, except any that an order of spins or orbitals brings, so the crystal may be unstable against one.", "Through its 5 C and 3 Cl, Ac shares faces with 3 Ac, and edges with 8 Ac.", "The strongest bonds, judged by their lengths, form layers, and the shortest contact between those is Cl–Cl at 3.53 Å.", "No lower state came from starting with parallel spins."]}, "run_times": {"relaxation_and_ground_state": ["The learned potential PET-MAD, first guess at the structure, which DFT may not use (6 atoms): 13 s on 4 vCPUs (AMD EPYC).", "r²SCAN+rVV10 single point, 3 runs (6 atoms): from 22 s (243 k-points, light settings) to 51 s (72 k-points, spin-polarised) on 4 vCPUs (Intel Xeon), summing to 1.9 min.", "r²SCAN+rVV10 single point, 2 runs (6 atoms, 243 k-points, spin-polarised, light settings): 15 to 36 s each on 16 vCPUs (Intel Xeon).", "r²SCAN+rVV10 relaxation, 4 runs (6 atoms): from 36 s (98 k-points, 8 steps) to 2.8 min (640 k-points, 10 steps) on 16 vCPUs (Intel Xeon), summing to 6.0 min.", "r²SCAN+rVV10 single point with band energies (6 atoms, 300 k-points, bands at 418 k-points): 17 s on 16 vCPUs (Intel Xeon).", "r²SCAN+rVV10 single point with density of states (6 atoms, 144 k-points, 1,152-point k-mesh for the density of states): 19 s on 16 vCPUs (Intel Xeon).", "r²SCAN+rVV10+SOC single point with density of states (6 atoms, 144 k-points, 1,152-point k-mesh for the density of states): 2.7 min on 16 vCPUs (Intel Xeon).", "Together these used 2.9 vCPU-hours."]}}